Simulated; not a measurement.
{"formula": "AgCd2GaSe4", "space_group": "Pmn2_1", "property": "dielectric response", "method": {"name": "r²SCAN perturbation theory for the field, and r²SCAN+rVV10 finite displacements for the vibrations, at 0 K", "program": "dft", "known_error": "In our tests against measurements, in r²SCAN, electronic permittivities over 5, in transition metals' compounds, were typically 16% too high (12 crystals), and static ones under 20 in those compounds were 13% off (10, mostly measured at room temperature)."}, "notes": ["In our tests on crystals that have gaps under 1.5 eV and no Pb or Bi, the electronic permittivity was up to 40% off.", "The indices and the reflectance, at normal incidence, hold well below the gap and above the vibrations, and the polarisability is by Clausius and Mossotti's relation. A single permittivity is a mean over directions, and the single index and the reflectance follow from the mean electronic permittivity. The principal indices are listed lowest first, and the birefringence is their spread.", "Tensors have x along a and y in the plane of a and b, and a Born tensor is that of the atom at its site's listed position, with a row for each direction of the field. An element's sites are numbered in the structure's order.", "The listed frequencies are harmonic, at Γ and transverse, with each degenerate set given once. Stability away from Γ wasn't calculated.", "The static permittivity is for a cell that keeps its shape, so it leaves out any part from a piezoelectric strain.", "The remaining notes are on the crystal's structure and ground state.", "r²SCAN+rVV10 puts Cu's and Ag's filled d levels too high, so such a compound's gap is typically 0.6 to 1.1 eV too narrow, and can close."], "caution": "Some of these results are doubtful; see the notes after them.", "values": {"static_permittivity": 9.84, "electronic_permittivity": 6.86, "ionic_permittivity": 2.98, "refractive_index": 2.62, "principal_refractive_indices": [2.611, 2.612, 2.633], "birefringence": 0.022, "reflectance_below_the_gap": 0.2, "electronic_polarisability_Å3_per_formula_unit": 33.4, "static_permittivity_tensor": [[9.71, 0, 0], [0, 9.71, 0], [0, 0, 10.1]], "electronic_permittivity_tensor": [[6.82, 0, 0], [0, 6.82, 0], [0, 0, 6.93]], "born_charges_e": [{"site": "Ag", "mean": 1.14, "tensor": [[1.22, 0, 0], [0, 1.03, -0.04], [0, 0.02, 1.18]]}, {"site": "Cd", "mean": 2.25, "tensor": [[2.16, -0.03, -0.13], [0.14, 2.27, 0], [0.11, -0.02, 2.33]]}, {"site": "Ga", "mean": 2.6, "tensor": [[2.56, 0, 0], [0, 2.52, 0.14], [0, -0.07, 2.71]]}, {"site": "Se1", "mean": -2.03, "tensor": [[-1.93, 0, 0], [0, -2.63, -0.13], [0, -0.11, -1.54]]}, {"site": "Se2", "mean": -2.07, "tensor": [[-2.04, 0, 0], [0, -1.44, -0.19], [0, -0.24, -2.72]]}, {"site": "Se3", "mean": -2.07, "tensor": [[-2.06, 0.51, -0.39], [0.41, -2.0, -0.01], [-0.36, -0.02, -2.15]]}], "infrared_active_frequencies_cm-1": [30, 31, 42, 43, 51, 51, 59, 62, 68, 72, 103, 118, 122, 129, 133, 135, 152, 157, 160, 165, 171, 172, 172, 176, 180, 185, 187, 199, 200, 207, 238, 244, 244, 244, 249], "permittivity_that_each_adds": [0.01, 0.0, 0.0, 0.01, 0.02, 0.0, 0.0, 0.0, 0.05, 0.04, 0.01, 0.24, 0.12, 0.18, 0.0, 0.02, 0.01, 0.34, 0.15, 0.0, 0.09, 0.0, 0.01, 0.15, 0.15, 0.37, 0.25, 0.02, 0.01, 0.0, 0.04, 0.24, 0.21, 0.21, 0.02], "other_optical_frequencies_cm-1": [27, 31, 50, 61, 107, 150, 173, 188, 202, 249], "highest_polar_longitudinal_frequency_cm-1": 260}, "structure": {"cell": {"a": 8.481, "b": 7.217, "c": 6.912}, "sites": [["Ag", "2a", 0, 0.1579, 0], ["Cd", "4b", 0.2466, 0.3252, 0.495], ["Ga", "2a", 0, 0.8228, 0.4997], ["Se", "2a", 0, 0.1367, 0.6183], ["Se", "2a", 0, 0.822, 0.1513], ["Se", "4b", 0.2369, 0.6744, 0.6128]], "relaxed_in": "r²SCAN+rVV10", "starting_structure": "a calculated one from the Open Quantum Materials Database"}, "ground_state": {"method": "r²SCAN+rVV10", "program": "dft", "energy_above_hull_meV_per_atom": 2, "magnetic_order": "none"}, "notes_on_the_results": {"notes": ["The least direct gap is only 0.98 eV in r²SCAN+rVV10, whose gaps are usually too narrow, so the electronic permittivity and the figures that grow with it may be too large. In our tests r²SCAN's ε∞ was 7% above measurement in GaAs, but 29% in Cu₂O, whose band edge has d states.", "Of the 2.98 that the ions add to the mean permittivity, 0.37 comes from the vibration at 185 cm⁻¹ (kinetic energy 67% Se and 30% Cd), 0.34 from that at 157 cm⁻¹ (74% Se and 13% Ag) and 0.25 from that at 187 cm⁻¹ (72% Se and 23% Cd). The lowest vibration that adds 0.1 or more is at 118 cm⁻¹ (39% Ag, 27% Cd, 23% Se and 10% Ga), and adds 0.24. The polar vibrations' mean frequency, weighted by what each adds and taken over inverse squares, is 162 cm⁻¹. That leaves out those under 72 cm⁻¹, which together add only 0.10.", "The lowest optical vibration's kinetic energy is 54% Ag and 33% Se, and the highest one's 57% Ga and 42% Se."]}, "run_times": {"this_property": ["r²SCAN+rVV10 finite-difference Γ-point phonons with their ground state (16 atoms, 72 k-points): 8.9 min on 16 vCPUs (Intel Xeon).", "r²SCAN DFPT permittivity and Born charges with their ground state (16 atoms, 72 k-points, further k-points of its own for the field's response): 3.8 min on 16 vCPUs (Intel Xeon).", "Together these used 3.4 vCPU-hours."]}}